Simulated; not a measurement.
{"material": "amorphous SiO₂/largely crystalline HfO₂ with an oxide layer of 75% Be and 25% In", "family": "dipole layers between amorphous silica and largely crystalline hafnia", "design": {"dopant": "In", "codopant": "Be", "share": 75}, "added_cations_1e14_per_cm2": {"Be": 5.44, "In": 1.81}, "method": "Learned potentials made this structure. NEP89 quenched the two films, and PET-MAD relaxed them, and then, with every mass set to 25 u, melted the middle of the stack at 5000 K, held it at 3200 K for 4.5 ps, cooled it to 1400 K in 9 ps and then to 100 K, and relaxed it. r²SCAN at 500 eV (PAW, Γ point, dipole correction) then relaxed it for up to 12 steps, towards 0.12 eV/Å. Atoms tagged 0 stayed where the potentials put them, and those tagged 2 moved as one body. The undoped stacks' and crystalline oxides' values were calculated beforehand in the DFT code, with the same PAW files. A threshold shift is the vacuum step of a blank, which is the same stack with a layer of HfO₂, less this stack's.", "check_against_measurements": "This method missed its check: for six elements, differences between mean shifts were 0.32 V off, where 0.25 was allowed and predicting no change gives 0.44. That supports a large change's direction, and not its size. The other quantities are unchecked. No measured shift was compared for Be. No measured shift was compared for In.", "limits": "There is no silicon channel, gate metal or fixed charge, and the layer was put at the interface by hand. The potentials have no explicit long-range electrostatics. PET-MAD's energies favour large dipoles more than r²SCAN's do, so it probably exaggerates differences between layers. The slab's free faces can set its gap. The melt's height is fixed by an assumed volume for each oxide, which the added thickness mostly repeats.", "note": "This is one small glass. Its step scatters from glass to glass by 0.6 to 1.2 V, depending on the layer, so only the mean of many is a prediction. A state's shares are as the DFT code divides it among the atoms, and another division would give other shares.", "zero_of_the_shifts": "The blank only adds HfO₂ to HfO₂, which should shift nothing, yet its vacuum step lies 0.26 ± 0.05 V from that of the stack with no layer, for an unknown cause. So the zero of these shifts is unsure by about that much, and those from the blank were mostly more negative than the measured ones.", "threshold_shift_of_all_cells_V": {"mean": 0.143, "standard_error": 0.076, "cells": 128, "mean_from_the_stack_with_no_layer": 0.407}, "r2SCAN": {"vacuum_step_hafnia_less_silica_eV": -2.008, "slab_gap_eV": 4.054, "highest_filled_state_shares": {"O": 0.94, "Si": 0.03, "Hf": 0.0, "In": 0.01, "Be": 0.01}, "lowest_empty_state_shares": {"O": 0.55, "Si": 0.05, "Hf": 0.09, "In": 0.29, "Be": 0.02}, "threshold_shift_V": 0.863, "largest_force_left_eV_per_angstrom": 0.478, "dopants": {"Be": {"effective_coordination_number": 3.23, "oxygen_bond_angstrom": 1.574, "share_of_its_oxygens_on_Si": 0.33, "share_of_its_oxygens_on_Hf": 0.78}, "In": {"effective_coordination_number": 3.71, "oxygen_bond_angstrom": 2.035, "share_of_its_oxygens_on_Si": 0.75, "share_of_its_oxygens_on_Hf": 0.5}}, "Si_O_Si_bridges": 40, "oxygens_on_one_Si": 16, "O_O_bonds": 0}, "structure_from_the_learned_potentials": {"cell_angstrom": [10.5, 10.5, 28.0], "elements": "O O O O O O O O O Si O O Si Si O Si Si Si O O O O O O O Si O O O O O Si O O O O O O O O O O Si Si Si O Si O O O Si O O O Si Si O O Si Si Si O Si O Si Si O O Si O Si Si O Hf O O Hf Hf Hf O O Hf Hf O O O O Hf O O O O Hf Hf Hf Hf Hf O O O O Hf Hf O O O Hf O Hf O O O Hf Hf O O Hf O O Hf O Hf O O O Hf Hf O O O O O O Hf O O O O O O O O O O O O O In O Be O In Be Be Be Be Be O O O O", "tags": "01101110110101000101001000100111001000011100110111111101000100000100111121112212122111121122111111222112222212221121222222121221111122122212111111111111111111111", "positions_angstrom": [[2.528, 2.356, 7.903], [1.032, 9.429, 9.928], [0.527, 9.608, 12.846], [9.384, 2.866, 5.63], [2.759, 2.777, 12.478], [2.663, 5.277, 12.682], [0.601, 9.494, 15.44], [5.701, 1.542, 8.288], [4.314, 2.032, 10.471], [2.305, 8.399, 9.872], [9.777, 0.232, 5.9], [2.363, 7.601, 11.364], [1.121, 2.605, 8.677], [0.263, 8.611, 14.042], [4.651, 5.591, 5.36], [5.046, 5.304, 8.514], [5.757, 1.38, 6.675], [9.878, 9.463, 9.926], [10.267, 6.33, 7.716], [9.064, 0.148, 10.734], [6.161, 8.542, 8.018], [0.676, 4.146, 8.52], [5.092, 9.547, 12.807], [8.3, 8.687, 6.348], [2.06, 7.514, 8.501], [2.782, 2.344, 6.284], [3.816, 8.962, 9.573], [6.246, 7.569, 5.575], [6.214, 5.723, 7.483], [10.25, 5.794, 12.217], [9.495, 7.999, 10.58], [2.502, 6.876, 12.821], [2.756, 3.814, 5.596], [6.211, 10.37, 6.201], [7.039, 2.022, 10.374], [10.495, 1.789, 7.835], [9.468, 9.701, 8.354], [2.093, 6.323, 6.191], [4.251, 1.66, 6.062], [2.64, 0.338, 11.593], [1.568, 2.265, 10.188], [6.334, 8.588, 10.462], [6.706, 8.83, 6.521], [8.045, 3.649, 6.216], [4.398, 10.23, 14.027], [5.138, 3.873, 12.836], [3.29, 5.213, 6.179], [1.389, 7.372, 13.969], [1.949, 2.83, 16.679], [4.852, 6.614, 9.444], [3.552, 3.987, 13.203], [5.553, 4.017, 9.361], [1.758, 5.449, 16.723], [3.919, 7.231, 13.6], [1.117, 7.121, 7.23], [8.354, 1.555, 11.24], [1.428, 1.684, 5.635], [7.371, 4.934, 5.388], [9.78, 4.975, 8.482], [2.846, 1.834, 11.126], [6.162, 5.963, 5.877], [6.855, 2.518, 6.24], [9.676, 9.382, 6.783], [8.59, 4.231, 7.656], [10.389, 1.69, 6.204], [5.273, 8.212, 9.343], [3.717, 4.89, 7.709], [0.492, 8.458, 6.538], [9.197, 6.505, 11.184], [9.116, 5.484, 9.894], [5.648, 2.413, 9.64], [4.821, 7.456, 14.93], [3.608, 9.071, 22.64], [3.472, 4.209, 16.771], [0.058, 2.925, 14.537], [4.444, 6.697, 16.292], [1.86, 2.67, 22.21], [1.86, 7.92, 22.207], [6.634, 2.895, 13.701], [7.111, 6.63, 22.576], [5.278, 0.607, 16.953], [3.609, 5.256, 21.109], [5.36, 7.919, 22.208], [4.561, 9.09, 15.335], [7.98, 4.368, 13.852], [5.134, 1.133, 14.365], [7.158, 5.662, 19.007], [0.113, 0.006, 21.109], [2.374, 0.163, 16.822], [2.747, 10.382, 14.109], [0.107, 3.821, 22.633], [5.358, 9.386, 20.82], [1.945, 1.549, 18.316], [5.357, 1.662, 18.643], [5.455, 6.281, 18.156], [10.126, 9.5, 17.335], [0.081, 3.678, 16.286], [6.562, 2.644, 15.711], [0.11, 6.632, 22.576], [3.611, 1.381, 22.582], [1.86, 4.135, 20.818], [8.28, 6.276, 14.593], [4.049, 9.439, 17.457], [8.862, 9.39, 20.816], [1.862, 1.408, 20.628], [8.863, 6.661, 20.622], [8.86, 2.668, 22.202], [0.11, 9.073, 22.634], [8.786, 1.851, 18.409], [7.107, 3.819, 22.629], [5.356, 1.407, 20.622], [7.111, 1.38, 22.573], [8.832, 6.515, 18.268], [1.777, 6.556, 18.504], [5.36, 6.658, 20.624], [7.047, 0.151, 18.995], [5.358, 2.669, 22.203], [8.859, 4.138, 20.815], [8.865, 1.41, 20.62], [0.109, 5.255, 21.108], [1.862, 6.657, 20.624], [7.11, 0.003, 21.107], [0.353, 10.473, 18.88], [3.61, 3.822, 22.635], [6.955, 2.764, 18.464], [7.109, 5.255, 21.107], [3.61, 0.004, 21.113], [0.022, 5.552, 18.977], [5.769, 8.387, 18.041], [6.339, 7.242, 14.372], [3.587, 5.548, 18.76], [3.704, 0.202, 19.015], [1.862, 9.384, 20.816], [8.861, 7.922, 22.204], [7.807, 6.346, 16.546], [3.609, 6.63, 22.579], [0.11, 1.38, 22.579], [5.357, 4.136, 20.813], [2.703, 8.208, 18.131], [7.11, 9.071, 22.633], [3.698, 2.76, 18.361], [8.97, 0.528, 16.962], [5.537, 4.504, 17.16], [0.193, 7.406, 17.209], [0.169, 2.559, 18.344], [8.692, 3.524, 17.041], [3.559, 4.008, 14.833], [9.953, 3.838, 12.832], [10.083, 5.504, 15.402], [0.641, 6.387, 16.036], [7.713, 1.538, 12.764], [6.36, 8.029, 12.333], [1.9, 10.35, 15.413], [1.863, 10.31, 12.72], [5.696, 1.398, 15.748], [7.082, 9.226, 18.359], [6.996, 3.563, 17.003], [9.318, 7.982, 14.347], [7.903, 6.662, 12.227], [8.503, 8.524, 18.174], [9.461, 2.723, 11.232]]}, "structure_after_r2SCAN": {"cell_angstrom": [10.5, 10.5, 28.0], "elements": "O O O O O O O O O Si O O Si Si O Si Si Si O O O O O O O Si O O O O O Si O O O O O O O O O O Si Si Si O Si O O O Si O O O Si Si O O Si Si Si O Si O Si Si O O Si O Si Si O Hf O O Hf Hf Hf O O Hf Hf O O O O Hf O O O O Hf Hf Hf Hf Hf O O O O Hf Hf O O O Hf O Hf O O O Hf Hf O O Hf O O Hf O Hf O O O Hf Hf O O O O O O Hf O O O O O O O O O O O O O In O Be O In Be Be Be Be Be O O O O", "tags": "01101110110101000101001000100111001000011100110111111101000100000100111121112212122111121122111111222112222212221121222222121221111122122212111111111111111111111", "positions_angstrom": [[2.528, 2.356, 7.903], [1.095, 9.487, 9.855], [0.698, 9.516, 12.642], [9.384, 2.866, 5.63], [2.868, 2.762, 12.424], [2.742, 5.266, 12.604], [0.764, 9.634, 15.196], [5.701, 1.542, 8.288], [4.368, 2.074, 10.422], [2.334, 8.416, 9.837], [9.777, 0.232, 5.9], [2.326, 7.598, 11.316], [1.121, 2.605, 8.677], [0.352, 8.658, 13.913], [4.651, 5.591, 5.36], [5.046, 5.304, 8.514], [5.757, 1.38, 6.675], [9.952, 9.492, 9.889], [10.267, 6.33, 7.716], [9.134, 0.16, 10.717], [6.161, 8.542, 8.018], [0.676, 4.146, 8.52], [5.24, 9.666, 12.555], [8.3, 8.687, 6.348], [2.06, 7.514, 8.501], [2.782, 2.344, 6.284], [3.855, 8.949, 9.568], [6.246, 7.569, 5.575], [6.214, 5.723, 7.483], [10.396, 5.877, 12.18], [9.599, 8.024, 10.525], [2.522, 6.852, 12.744], [2.756, 3.814, 5.596], [6.211, 10.37, 6.201], [7.092, 2.041, 10.346], [10.495, 1.789, 7.835], [9.468, 9.701, 8.354], [2.093, 6.323, 6.191], [4.251, 1.66, 6.062], [2.743, 0.331, 11.416], [1.592, 2.311, 10.192], [6.451, 8.567, 10.347], [6.706, 8.83, 6.521], [8.045, 3.649, 6.216], [4.556, 10.322, 13.795], [5.277, 3.922, 12.536], [3.29, 5.213, 6.179], [1.416, 7.31, 14.014], [2.255, 2.94, 16.467], [4.856, 6.602, 9.462], [3.723, 3.998, 13.029], [5.61, 4.035, 9.34], [2.025, 5.537, 16.324], [3.93, 7.321, 13.436], [1.117, 7.121, 7.23], [8.444, 1.59, 11.15], [1.428, 1.684, 5.635], [7.371, 4.934, 5.388], [9.78, 4.975, 8.482], [2.91, 1.852, 11.051], [6.162, 5.963, 5.877], [6.855, 2.518, 6.24], [9.676, 9.382, 6.783], [8.59, 4.231, 7.656], [10.389, 1.69, 6.204], [5.296, 8.188, 9.33], [3.717, 4.89, 7.709], [0.492, 8.458, 6.538], [9.326, 6.546, 11.133], [9.163, 5.479, 9.91], [5.702, 2.44, 9.611], [4.928, 7.51, 14.682], [3.972, 9.088, 22.284], [3.79, 4.294, 16.559], [0.375, 3.322, 14.426], [4.632, 6.73, 16.041], [2.223, 2.688, 21.854], [2.223, 7.937, 21.851], [6.767, 2.989, 13.502], [7.474, 6.648, 22.22], [5.615, 0.587, 16.651], [3.972, 5.273, 20.753], [5.723, 7.936, 21.852], [4.747, 9.149, 15.065], [8.146, 4.439, 13.669], [5.285, 1.224, 14.139], [7.582, 5.683, 18.663], [0.476, 0.023, 20.753], [2.659, 0.221, 16.546], [2.908, 10.404, 13.881], [0.47, 3.838, 22.277], [5.721, 9.403, 20.464], [2.266, 1.599, 18.024], [5.677, 1.694, 18.304], [5.915, 6.326, 17.777], [10.35, 9.562, 17.085], [0.411, 3.89, 16.247], [6.865, 2.643, 15.481], [0.474, 6.649, 22.22], [3.974, 1.398, 22.226], [2.223, 4.152, 20.462], [8.366, 6.343, 14.386], [4.358, 9.462, 17.179], [9.225, 9.407, 20.46], [2.225, 1.426, 20.272], [9.226, 6.678, 20.266], [9.223, 2.686, 21.847], [0.474, 9.09, 22.278], [9.083, 1.908, 18.129], [7.47, 3.836, 22.273], [5.719, 1.424, 20.266], [7.474, 1.397, 22.217], [9.195, 6.411, 17.647], [2.122, 6.62, 18.161], [5.723, 6.675, 20.268], [7.412, 0.151, 18.646], [5.721, 2.687, 21.847], [9.222, 4.155, 20.459], [9.228, 1.427, 20.264], [0.472, 5.272, 20.752], [2.225, 6.674, 20.268], [7.473, 0.02, 20.751], [0.64, 10.536, 18.582], [3.973, 3.839, 22.28], [7.262, 2.802, 18.222], [7.472, 5.272, 20.752], [3.973, 0.021, 20.757], [0.376, 5.513, 18.551], [6.074, 8.438, 17.718], [6.431, 7.288, 14.103], [3.916, 5.585, 18.394], [4.045, 0.256, 18.692], [2.226, 9.401, 20.46], [9.224, 7.939, 21.848], [7.606, 6.438, 16.266], [3.972, 6.647, 22.224], [0.473, 1.397, 22.224], [5.72, 4.153, 20.457], [3.052, 8.286, 17.953], [7.473, 9.088, 22.277], [4.027, 2.793, 18.09], [9.254, 0.627, 16.661], [5.849, 4.491, 16.867], [0.63, 7.587, 16.949], [0.467, 2.612, 18.061], [8.96, 3.707, 16.866], [3.912, 4.034, 14.631], [10.126, 3.862, 12.645], [10.048, 5.807, 15.668], [0.956, 6.585, 15.665], [7.887, 1.591, 12.7], [6.636, 8.24, 12.224], [2.103, 10.412, 15.19], [2.015, 10.251, 12.536], [5.996, 1.404, 15.471], [7.407, 9.23, 17.991], [7.277, 3.6, 16.763], [9.384, 8.099, 14.222], [8.05, 6.735, 12.169], [8.771, 8.452, 17.747], [9.543, 2.767, 11.071]]}, "run_times": ["melt and quench of 2 cells with the learned potential PET-MAD, 64 runs (161 atoms): 4,097 to 6,039 s each on 4 vCPUs (AMD EPYC).", "r²SCAN relaxation, 128 runs (161 atoms): 120 to 942 s each on 16 vCPUs (AMD EPYC, Intel Xeon).", "HSE06 single point, 4 runs (161 atoms): 430 to 622 s each on 16 vCPUs (AMD EPYC)."]}